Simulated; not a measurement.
{"formula": "Sr4Ga2Bi5", "space_group": "P2/m", "property": "Bader charges", "method": {"name": "r²SCAN+rVV10, with Bader's analysis of the density", "program": "our DFT code", "known_error": "In our tests on over 100 crystals, our DFT code's and VASP's mean charges of an element differed by 0.01 e in the median, and by about 0.3 e at most, in perchlorates, where our DFT code's match a calculation with all the electrons."}, "notes": ["Sites are numbered by element in the order of the structure's list, and are given only where an element's atoms differ by 0.05 e or more.", "A Bader charge is not an oxidation state: in a salt it's usually smaller, and in an alloy it also counts how the atoms share the space.", "Our own script averages the atoms' charges, and gives any maximum of the density on a bond between two like atoms of a non-metal or metalloid to those atoms.", "Electrons between the atoms, as in an electride, count as an atom's unless the density has a maximum there.", "The values leave out spin–orbit coupling."], "structure": {"cell": {"a": 7.956, "b": 4.666, "c": 9.75, "beta": 92.11}, "sites": [["Sr", "2m", 0.2317, 0, 0.6032], ["Sr", "2m", 0.2893, 0, 0.1231], ["Ga", "2n", 0.4357, 0.5, 0.3855], ["Bi", "1b", 0, 0.5, 0], ["Bi", "2n", 0.0923, 0.5, 0.3366], ["Bi", "2n", 0.3707, 0.5, 0.8456]], "relaxed_in": "r²SCAN+rVV10", "starting_structure": "a calculated one from the Alexandria database"}, "values": {"mean_charges_e": {"Sr": 1.39, "Ga": -0.47, "Bi": -0.92}, "charges_of_unlike_sites_e": {"Bi1": -0.65, "Bi2": -0.98, "Bi3": -1.01}, "mean_basin_volumes_Å3": {"Sr": 21.5, "Ga": 28.3, "Bi": 43.8}}, "ground_state": {"method": "r²SCAN+rVV10", "program": "our DFT code", "energy_above_hull_meV_per_atom": 85, "magnetic_order": "none"}, "run_times": {"this_property": ["Our DFT code, r²SCAN+rVV10 single point with Bader charges (11 atoms, 240 k-points): 17 s on 16 vCPUs (AMD EPYC)."]}}